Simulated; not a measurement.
{"formula": "Sr2GeO4", "space_group": "Fddd", "property": "point defect", "of": {"defect": "Cl on O's site"}, "method": {"name": "DD-RSH-CAM supercell at one k-point, with the atoms held where r²SCAN left them after a search in PBEsol, and corrected for its size", "program": "VASP 6.6.1, with our DFT code for the band gap and the permittivities, and pydefect 0.10.1 for the correction", "known_error": "Seventeen donors' levels were 0.19 eV from measured ones on average, but the six deeper than 0.1 eV were 0.4 off and the worst 1.7."}, "notes": ["Charges from +1 to −1 were calculated, in a supercell of 56 atoms whose images lie 10.5 Å apart. There, at one mean-value k-point, away from Γ, VASP relaxed eleven defect structures with PBEsol, and then, with r²SCAN, the best at each charge that the defect held. A relaxation stops, often at its first step in the second functional, once it is predicted to gain under 4 meV more in the first or 8 meV in the second, and that gain is counted. One that runs out of steps may have up to 50 meV left. The size correction (after Kumagai and Oba) uses a static permittivity of 7.5 to 9.4 by axis.", "Only the nearest neighbours are listed, so longer bonds may be left out.", "In our tests on nine oxides of Zn, Cd or main-group metals, DD-RSH-CAM's gap was always wider than the measured one, by 0.7 eV on average. So this gap may be too wide, and levels may lie nearer one edge or both than is given.", "The remaining notes are on the crystal's structure and ground state.", "The gap in r²SCAN is typically 20 to 30% too narrow, by our tests."], "caution": "Some of these results are doubtful; see the notes after them.", "structure": {"origin_choice": 2, "cell": {"a": 6.574, "b": 10.463, "c": 13.05}, "sites": [["Sr", "16f", 0.125, 0.439, 0.125], ["Ge", "8a", 0.125, 0.125, 0.125], ["O", "32h", 0.0327, 0.2689, 0.4441]], "relaxed_in": "r²SCAN", "starting_structure": "a calculated one from the Alexandria database"}, "values": {"host_band_gap_eV": 7.31, "stable_charges": [1, -1], "transition_levels": [{"charges": "+1/-1", "above_valence_band_eV": 5.8, "below_conduction_band_eV": 1.51}]}, "ground_state": {"method": "r²SCAN", "program": "our DFT code", "energy_above_hull_meV_per_atom": 22, "magnetic_order": "none"}, "notes_on_the_results": {"notes": ["VASP then ran DD-RSH-CAM on three of the defect's structures and on the perfect cell, with the atoms held. Those are the states that were stable in r²SCAN or might become so, and the hybrid hasn't tested any other charge. The valence-band top is the perfect cell's highest level, moved by r²SCAN's step from its k-point to the true top, and the gap of 7.3 eV is DD-RSH-CAM's by our DFT code. DD-RSH-CAM's share of exact exchange falls from 100% at short range to 33% at long range, which is the inverse of the crystal's electronic permittivity, and is half way between at 0.3 Å.", "As the Fermi level rises through the gap, the defect's charge goes from +1 to −1. (+1/−1) lies 5.80 eV above the valence-band top and 1.51 eV below the conduction-band bottom. It takes more than one electron at once (negative U), and there the charge 0 lies 0.17 eV higher.", "Counting from the valence-band top, the study from r²SCAN's energies, in HSE06's gap of 5.2 eV, has (+1/−1) at 4.03 eV. That puts (+1/−1) 1.20 eV below HSE06's conduction-band bottom.", "At a charge of +1, it has 1 Ge at 2.26 Å and 3 Sr at 2.74 to 2.89 Å, where O had 1 Ge at 1.77 Å and 3 Sr at 2.48 to 2.57 Å. At a charge of −1, it has 3 Sr at 2.68 to 2.88 Å, 6 O at 2.95 to 3.26 Å and 1 Ge at 3.09 Å, where O had 1 Ge at 1.77 Å, 3 Sr at 2.48 to 2.57 Å and 5 O at 2.75 to 3.42 Å, and lies 0.4 Å off the site, and one Ge atom has moved 1.1 Å away from the defect's site.", "At a charge of −1, DD-RSH-CAM leaves a force of 1.1 eV/Å, net of any in the perfect cell, on an atom, so that state might gain up to some tenths of an eV by relaxing.", "The remaining notes are on the crystal's structure and ground state.", "The crystal lies 22 meV per atom above another structure of this formula, one from the Materials Project in space group Pna2_1."]}, "run_times": {"this_property": ["Our DFT code, r²SCAN DFPT permittivity and Born charges with their ground state (14 atoms, 45 k-points, further k-points of its own for the field's response): 12 s on 16 vCPUs (AMD EPYC).", "Our DFT code, RPA@r²SCAN dielectric matrix at one q-point with its ground state (14 atoms, 3 k-points, 936 empty bands, 150 eV screening cutoff): 23 s on 16 vCPUs (AMD EPYC).", "Our DFT code, DD-RSH-CAM single point (14 atoms, 3×3×3 k-mesh): 24 s on 16 vCPUs (AMD EPYC).", "Our DFT code, DD-RSH-CAM's screened stand-in single point with band energies (14 atoms, 3×3×3 k-mesh, bands at 2 k-points): 45 s on 16 vCPUs (AMD EPYC).", "Our DFT code, r²SCAN single point (14 atoms, 45 k-points): 10 s on 4 vCPUs (AMD EPYC).", "Our DFT code, HSE06 single point with band energies (14 atoms, 3×3×3 k-mesh, bands at 2 k-points): 27 s on 16 vCPUs (AMD EPYC).", "Our DFT code, r²SCAN single point with band energies (14 atoms, 5×5×5 k-mesh, bands at 4 k-points): 11 s on 4 vCPUs (AMD EPYC).", "Our DFT code, r²SCAN DFPT Γ-point phonons, permittivity and Born charges with their ground state (14 atoms, 45 k-points, further k-points of its own for the field's response): 28 s on 16 vCPUs (AMD EPYC).", "pydefect, finite-size charge corrections, 12 runs: 2 to 3 s each on 4 vCPUs, summing to 25 s.", "Its runs, timed or not, include those on the perfect crystal, and the semilocal search for the defect's structures."]}}